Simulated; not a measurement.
{"formula": "LiNb3O8", "space_group": "Cmcm", "property": "point defect", "of": {"defect": "interstitial Li"}, "method": {"name": "DD-RSH-CAM supercell at one k-point, with the atoms held where r²SCAN left them after a search in PBEsol, and corrected for its size", "program": "VASP 6.6.1, with our DFT code for the band gap and the permittivities, and pydefect 0.10.1 for the correction"}, "notes": ["Charges from +1 to −1 were calculated, in a supercell of 72 atoms whose images lie 9.6 Å apart. There, at one mean-value k-point, away from Γ, VASP relaxed six defect structures with PBEsol, and then, with r²SCAN, the best at each charge that the defect held. A relaxation stops, often at its first step in the second functional, once it is predicted to gain under 4 meV more in the first or 8 meV in the second, and that gain is counted. One that runs out of steps may have up to 50 meV left. The size correction (after Kumagai and Oba) uses a static permittivity of 7 to 22 by axis.", "Only its likeliest places were calculated, so a lower one may have been missed. Only the nearest neighbours are listed, so longer bonds may be left out.", "The remaining notes are on the crystal's structure and ground state.", "In a wide-gap oxide of Ti, V, Nb, Ta, Mo or W, the gap in r²SCAN is typically 0 to 15% below the measured edge of absorption, by our tests."], "structure": {"cell": {"a": 3.804, "b": 20.675, "c": 8.832}, "sites": [["Li", "4c", 0, 0.0139, 0.25], ["Nb", "4c", 0, 0.2596, 0.25], ["Nb", "8f", 0, 0.1274, 0.5562], ["O", "4c", 0, 0.788, 0.25], ["O", "4c", 0, 0.9208, 0.25], ["O", "8f", 0, 0.0645, 0.0746], ["O", "8f", 0, 0.2039, 0.0919], ["O", "8f", 0, 0.3469, 0.0909]], "relaxed_in": "r²SCAN", "starting_structure": "a guess, made by putting other elements into another crystal's structure, and relaxing or resizing it with learned potentials"}, "values": {"host_band_gap_eV": 5.76, "stable_charges": [1, 0], "further_charges_may_be_stable": true, "transition_levels": [{"charges": "+1/0", "above_valence_band_eV": 5.17, "below_conduction_band_eV": 0.59}]}, "ground_state": {"method": "r²SCAN", "program": "our DFT code", "energy_above_hull_meV_per_atom": 36, "magnetic_order": "none"}, "notes_on_the_results": {"notes": ["VASP then ran DD-RSH-CAM on two of the defect's structures and on the perfect cell, with the atoms held. Those are the states that were stable in r²SCAN or might become so, and the hybrid hasn't tested any other charge. The valence-band top is the perfect cell's highest level, moved by r²SCAN's step from its k-point to the true top, and the gap of 5.8 eV is DD-RSH-CAM's by our DFT code. DD-RSH-CAM's share of exact exchange falls from 100% at short range to 26% at long range, which is the inverse of the crystal's electronic permittivity, and is half way between at 0.4 Å. Where a band edge is made of d levels whose shell isn't full, DD-RSH-CAM's gap can be far too wide: by 1 to 3 eV in the monoxides from MnO to NiO (Liu et al., 2020, J. Phys.: Condens. Matter 32, 015502). In our tests it is 0.7 eV too wide in TiO₂, whose shell is empty, and in LiCoO₂, whose cobalt has no moment, it is 6.5 eV where HSE06 gives 4.2.", "As the Fermi level rises through the gap, the defect's charge goes from +1 to 0. (+1/0) lies 5.17 eV above the valence-band top and 0.59 eV below the conduction-band bottom. No negative state was found to be stable in the gap (but no starting structure put a second electron into the first one's distortion).", "Counting from the valence-band top, the study from r²SCAN's energies, in HSE06's gap of 4.1 eV, has (+1/0) at 3.93 eV. That puts (+1/0) 0.22 eV below HSE06's conduction-band bottom. That study's energy at a charge of 0 isn't plain r²SCAN's, whose self-interaction tends to spread a carrier. The trapped electron's energy is taken from its orbital, as calculated in the same structure without that carrier. Not all of that study's levels are settled.", "At a charge of +1, it has 4 O at 2.07 to 2.11 Å. At a charge of 0, with one unpaired electron and 46% of the atoms' spin on one Nb, it has 4 O at 2.03 to 2.11 Å.", "The remaining notes are on the crystal's structure and ground state.", "The crystal lies 36 meV per atom above another structure of this formula, a measured one (COD 9015591) in space group P2_1/c."], "on_the_method": {"known_error": "This sort of defect wasn't checked systematically, but donors' levels deeper than 0.1 eV were 0.4 eV from measured ones on average, and anion vacancies' 0.2 eV."}}, "run_times": {"this_property": ["Our DFT code, r²SCAN DFPT permittivity and Born charges with their ground state (24 atoms, 36 k-points, further k-points of its own for the field's response): 23 s on 16 vCPUs (AMD EPYC).", "Our DFT code, RPA@r²SCAN dielectric matrix at one q-point with its ground state (24 atoms, 3 k-points, 1,449 empty bands, 150 eV screening cutoff): 52 s on 16 vCPUs (AMD EPYC).", "Our DFT code, DD-RSH-CAM single point (24 atoms, 36 k-points): 2.4 min on 16 vCPUs (Intel Xeon).", "Our DFT code, DD-RSH-CAM's screened stand-in single point with band energies (24 atoms, 36 k-points, bands at 1 k-point): 1.9 min on 16 vCPUs (AMD EPYC).", "Our DFT code, r²SCAN single point (24 atoms, 36 k-points): 11 s on 4 vCPUs (AMD EPYC).", "Our DFT code, HSE06 single point with band energies (24 atoms, 36 k-points, bands at 1 k-point): 84 s on 16 vCPUs (AMD EPYC).", "Our DFT code, r²SCAN single point with band energies (24 atoms, 80 k-points, bands at 4 k-points): 22 s on 4 vCPUs (AMD EPYC).", "Our DFT code, r²SCAN DFPT Γ-point phonons, permittivity and Born charges with their ground state (24 atoms, 36 k-points, further k-points of its own for the field's response): 49 s on 16 vCPUs (AMD EPYC).", "pydefect, finite-size charge corrections, 11 runs: 2 to 3 s each on 4 vCPUs, summing to 28 s.", "Its runs, timed or not, include those on the perfect crystal, and the semilocal search for the defect's structures."]}}